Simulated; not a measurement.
{"formula": "Sn5Te4Se", "space_group": "I4/mmm", "property": "plasma frequency and Fermi velocity", "method": {"name": "r²SCAN+rVV10", "program": "The DFT code and BoltzTraP2 26.3.1", "known_error": "In our tests on 28 metals, its plasma frequencies missed the measured ones by 13% in the median and were mostly too high, most of all in the magnets Fe and FeSn, at 1.7 and 2.6 times the measured."}, "caution": "Some of these results are doubtful; see the notes after them.", "structure": {"cell": {"a": 4.433, "c": 31.322}, "sites": [["Sn", "2a", 0, 0, 0], ["Sn", "4e", 0, 0, 0.2007], ["Sn", "4e", 0, 0, 0.4044], ["Te", "4e", 0, 0, 0.0998], ["Te", "4e", 0, 0, 0.3014], ["Se", "2b", 0, 0, 0.5]], "relaxed_in": "r²SCAN+rVV10", "starting_structure": "a calculated one from the Alexandria database"}, "values": {"plasma_frequency_eV": null, "rms_fermi_velocity_1e5_m_per_s": null, "resistivity_times_mean_free_path_1e-16_ohm_m2": null}, "ground_state": {"method": "r²SCAN+rVV10", "program": "dft", "energy_above_hull_meV_per_atom": 24, "magnetic_order": "none"}, "notes_on_the_results": {"notes": ["The sums over the Fermi surface are at 300 K, without spin–orbit coupling. The plasma frequency is Drude's, unscreened. All electrons are taken to have one mean free path λ, which isn't calculated. Correlations that make electrons heavier are left out. The figures below failed a check, so they are only a guide, and aren't given as values.", "The plasma frequency is 0.56 eV in the ab plane and 0.49 along c, with a root mean square of 0.54. The root-mean-square velocity is 4.05 × 10⁵ m/s. On their own k-mesh, these sums have 0.021 states per eV and atom at the Fermi level.", "The resistivity times λ is 751 × 10⁻¹⁶ Ω m² in the ab plane and 864 along c, with a harmonic mean of 785.", "These figures fail our check of the slopes at some points, where the interpolated ones are about 8% too shallow.", "The remaining notes are on the crystal's structure and ground state.", "The ground state's bands, in r²SCAN+rVV10, touch or overlap only slightly, and that functional can close a real gap."]}, "run_times": {"this_property": ["r²SCAN+rVV10 single point with band energies (10 atoms, 81 k-points, bands at 35 k-points): 20 s on 4 vCPUs (AMD EPYC).", "r²SCAN+rVV10 single point with band energies, 17 runs (10 atoms, 81 k-points): from 9 s (bands at 72 k-points) to 77 s (bands at 1,703 k-points) on 16 vCPUs (AMD EPYC), summing to 12 min.", "BoltzTraP2, band interpolation and Boltzmann transport, 6 runs (10 atoms): from 3 s (4 bands, 35 irreducible k-points) to 76 s (6 bands, 3,139 irreducible k-points) on 4 vCPUs (AMD EPYC), summing to 1.9 min.", "BoltzTraP2, band interpolation and Boltzmann transport (10 atoms, 6 bands, 8,514 irreducible k-points): 6.0 min on 32 vCPUs (AMD EPYC).", "Together these used 6.7 vCPU-hours."]}}